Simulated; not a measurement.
{"formula": "BaGa4O7", "space_group": "Pmn2_1", "property": "Seebeck coefficient against doping and temperature", "of": {"carriers": "electrons"}, "method": {"name": "Boltzmann equation at a constant relaxation time, on r²SCAN's bands with spin–orbit coupling", "program": "The DFT code and BoltzTraP2 26.3.1", "known_error": "In our only tests with gaps over 1 eV in r²SCAN, on three oxides and TiCoSb, whose gaps reach 2.2 eV, it fell short of all 14 measured coefficients, typically by a third. Our checks add no k-points between the lines that a note describes, so a value can occasionally be off by several times what they show, above all where many bands cross near an edge, as in a supercell."}, "notes": ["Each mass is that of one parabolic band with as many electrons and the same conductivity or Seebeck coefficient.", "The values without an axis are for grains of all orientations side by side.", "While one sign of carrier conducts, the coefficient depends on how the relaxation time changes with energy, and not on its length. The second set of values has scattering in proportion to the density of states, which in doped crystals missed measurements by more, nearly always falling short, and sometimes had the wrong sign.", "The highest power factor is sought among the dopings of 10¹⁷ to 10²¹ per cm³ that give the coefficient the carriers' own sign, and leave the Fermi level within 0.5 eV of the gap.", "Doping only moves the Fermi level in the static crystal's bands, which is crude at 10²¹ per cm³. Phonon drag and polarons are left out, and whether the crystal can be so doped or so heated isn't calculated.", "The remaining notes are on the crystal's structure and ground state.", "The gap in r²SCAN is typically 20 to 30% too narrow, by our tests."], "caution": "Some of these results are doubtful; see the notes after them.", "values": {"net_doping_per_cm3": [1e+18, 1e+19, 1e+20, 1e+21], "seebeck_coefficient_microvolt_per_K": {"300 K": [-361, -175, -51, null], "600 K": [-452, -258, -97, null], "900 K": [-506, -310, -135, null]}, "seebeck_coefficient_with_scattering_by_density_of_states_microvolt_per_K": {"300 K": [-316, -136, -30, null], "600 K": [-403, -212, -62, null], "900 K": [-455, -260, -92, null]}, "seebeck_coefficient_by_axis_microvolt_per_K": {"a": {"300 K": [-362, -175, -51, null], "600 K": [-452, -258, -97, null], "900 K": [-506, -311, -136, null]}, "b": {"300 K": [-361, -175, -51, null], "600 K": [-452, -258, -97, null], "900 K": [-506, -310, -134, null]}, "c": {"300 K": [-361, -175, -51, null], "600 K": [-452, -258, -97, null], "900 K": [-506, -310, -134, null]}}, "conductivity_over_relaxation_time_1e18_per_ohm_m_s": {"300 K": [0.077, 0.76, 7.1, null], "600 K": [0.074, 0.74, 7.0, null], "900 K": [0.072, 0.71, 6.8, null]}, "conductivity_over_relaxation_time_by_axis_1e18_per_ohm_m_s": {"a": {"300 K": [0.076, 0.76, 7.0, null], "600 K": [0.074, 0.73, 6.9, null], "900 K": [0.071, 0.71, 6.8, null]}, "b": {"300 K": [0.076, 0.75, 7.0, null], "600 K": [0.073, 0.73, 6.9, null], "900 K": [0.071, 0.7, 6.7, null]}, "c": {"300 K": [0.079, 0.78, 7.2, null], "600 K": [0.076, 0.76, 7.1, null], "900 K": [0.073, 0.73, 6.9, null]}}, "fermi_level_above_the_conduction_band_bottom_eV": {"300 K": [-0.04, 0.03, 0.21, null], "600 K": [-0.14, -0.01, 0.2, null], "900 K": [-0.26, -0.08, 0.18, null]}, "conductivity_mass_in_electron_masses": {"300 K": [0.37, 0.37, 0.4, null], "600 K": [0.38, 0.38, 0.4, null], "900 K": [0.39, 0.39, 0.41, null]}, "seebeck_mass_in_electron_masses": {"300 K": [0.36, 0.36, 0.37, null], "600 K": [0.36, 0.36, 0.37, null], "900 K": [0.37, 0.37, 0.38, null]}, "highest_power_factor_over_relaxation_time_1e10_W_per_m_K2_s": {"300 K": 2.5, "600 K": 6.8, "900 K": 12}, "doping_at_that_power_factor_per_cm3": {"300 K": 2e+19, "600 K": 5e+19, "900 K": 1e+20}, "seebeck_coefficient_at_that_power_factor_microvolt_per_K": {"300 K": -130, "600 K": -133, "900 K": -132}, "gap_of_these_bands_eV": 3.49}, "structure": {"cell": {"a": 13.109, "b": 5.237, "c": 4.985}, "sites": [["Ba", "2a", 0, 0.1772, 0], ["Ga", "4b", 0.1172, 0.6782, 0.4955], ["Ga", "4b", 0.249, 0.1871, 0.4841], ["O", "2a", 0, 0.8244, 0.3799], ["O", "4b", 0.1265, 0.7232, 0.8597], ["O", "4b", 0.1282, 0.3399, 0.4109], ["O", "4b", 0.2319, 0.8505, 0.3551]], "relaxed_in": "r²SCAN", "starting_structure": "a calculated one from the Alexandria database"}, "ground_state": {"method": "r²SCAN", "program": "dft", "energy_above_hull_meV_per_atom": 37, "magnetic_order": "none"}, "notes_on_the_results": {"notes": ["The bands have a gap of 3.49 eV, against a gap of 3.49 eV without spin–orbit coupling.", "The sums count the calculated bands' states within 1.2 eV of the band edges, with BoltzTraP2's limit on the Fermi function's argument (fd._FD_XMAX) set to 60. For the second set, our script finds the mean squared velocity at each energy in bins of 0.005 meV, on up to eight randomly shifted k-meshes.", "BoltzTraP2 interpolated the bands from 396 k-points that symmetry leaves distinct, and misses further points near the edges by about 1 meV. The crystal's lattice planes lie up to 13.1 Å apart, so each k-point near a band edge was put on a line of 16 across the zone, at right angles to those planes. As a check, the sums were repeated with lines of half as many, and with a Fourier series that is smoother from one line to the next, each time with other random shifts. That changes the given tables of Seebeck coefficients and conductivities by 2% or less, with a coefficient's size taken as at least 86 μV/K and at most 500.", "A null Seebeck coefficient at one doping is where the Fermi level would lie over 0.5 eV beyond the gap, which wasn't calculated.", "The remaining notes are on the crystal's structure and ground state.", "The crystal lies 37 meV per atom above another structure of this formula, one built by analogy with a form of BaFe₄O₇, in space group P6_3/m."]}, "run_times": {"this_property": ["r²SCAN+SOC single point with band energies, 3 runs (24 atoms, 32 k-points): from 39 s (bands at 27 k-points) to 81 s (bands at 55 k-points) on 16 vCPUs (AMD EPYC), summing to 2.8 min.", "r²SCAN+SOC single point with band energies, 2 runs (24 atoms, 32 k-points, bands at 156 k-points): 3.0 to 4.2 min each on 16 vCPUs (Intel Xeon).", "BoltzTraP2, band interpolation and Boltzmann transport, 3 runs (24 atoms, 36 bands): from 30 s (214 irreducible k-points) to 48 s (396 irreducible k-points) on 4 vCPUs (AMD EPYC), summing to 2.0 min.", "Together these used 2.8 vCPU-hours."]}}